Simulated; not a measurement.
{"material": "amorphous SiO₂/largely crystalline HfO₂ with an oxide layer of 50% Ge and 50% La", "family": "dipole layers between amorphous silica and largely crystalline hafnia", "design": {"dopant": "Ge", "codopant": "La", "share": 50}, "added_cations_1e14_per_cm2": {"Ge": 3.63, "La": 3.63}, "method": "Learned potentials made this structure. NEP89 quenched the two films, and PET-MAD relaxed them, and then, with every mass set to 25 u, melted the middle of the stack at 5000 K, held it at 3200 K for 4.5 ps, cooled it to 1400 K in 9 ps and then to 100 K, and relaxed it. r²SCAN at 500 eV (PAW, Γ point, dipole correction) then relaxed it for up to 12 steps, towards 0.12 eV/Å. Atoms tagged 0 stayed where the potentials put them, and those tagged 2 moved as one body. The undoped stacks' and crystalline oxides' values were calculated beforehand in the DFT code, with the same PAW files. A threshold shift is the vacuum step of a blank, which is the same stack with a layer of HfO₂, less this stack's.", "check_against_measurements": "This method missed its check: for six elements, differences between mean shifts were 0.32 V off, where 0.25 was allowed and predicting no change gives 0.44. That supports a large change's direction, and not its size. The other quantities are unchecked. No measured shift was compared for Ge.", "limits": "There is no silicon channel, gate metal or fixed charge, and the layer was put at the interface by hand. The potentials have no explicit long-range electrostatics. PET-MAD's energies favour large dipoles more than r²SCAN's do, so it probably exaggerates differences between layers. The slab's free faces can set its gap. The melt's height is fixed by an assumed volume for each oxide, which the added thickness mostly repeats.", "note": "This is one small glass. Its step scatters from glass to glass by 0.6 to 1.2 V, depending on the layer, so only the mean of many is a prediction. A state's shares are as the DFT code divides it among the atoms, and another division would give other shares.", "zero_of_the_shifts": "The blank only adds HfO₂ to HfO₂, which should shift nothing, yet its vacuum step lies 0.26 ± 0.05 V from that of the stack with no layer, for an unknown cause. So the zero of these shifts is unsure by about that much, and those from the blank were mostly more negative than the measured ones.", "threshold_shift_of_all_cells_V": {"mean": -0.325, "standard_error": 0.071, "cells": 128, "mean_from_the_stack_with_no_layer": -0.06}, "r2SCAN": {"vacuum_step_hafnia_less_silica_eV": -0.51, "slab_gap_eV": 3.958, "highest_filled_state_shares": {"Si": 0.0, "O": 0.94, "Hf": 0.03, "La": 0.02, "Ge": 0.0}, "lowest_empty_state_shares": {"Si": 0.13, "O": 0.64, "Hf": 0.02, "La": 0.06, "Ge": 0.16}, "threshold_shift_V": -1.573, "largest_force_left_eV_per_angstrom": 0.077, "dopants": {"Ge": {"effective_coordination_number": 3.98, "oxygen_bond_angstrom": 1.749, "share_of_its_oxygens_on_Si": 0.29, "share_of_its_oxygens_on_Hf": 0.43}, "La": {"effective_coordination_number": 5.15, "oxygen_bond_angstrom": 2.398, "share_of_its_oxygens_on_Si": 0.22, "share_of_its_oxygens_on_Hf": 0.78}}, "Si_O_Si_bridges": 43, "oxygens_on_one_Si": 9, "O_O_bonds": 0}, "structure_from_the_learned_potentials": {"cell_angstrom": [10.5, 10.5, 30.0], "elements": "Si Si Si O O Si O Si O O O O O Si O Si O Si O O O Si O O Si O O O O O Si Si Si O Si Si O Si O O O O Si O Si O O O O O Si Si O O O Si Si O O O Si O O Si O O O O O O O O Hf O O O Hf O O O O O O O O O O O Hf Hf O O O O Hf O Hf Hf Hf Hf Hf O O O O Hf O Hf O Hf Hf O O O O Hf O O Hf O Hf Hf Hf O O Hf Hf O Hf Hf O O O O Hf O O O O O O O O O La Ge O O O O O Ge La La O O La Ge O O O O Ge O O O", "tags": "1000001001111010101000100000111111001100000110100011111111101111011010001222122122122221111112211121212112121222112111222112211122122121112212211111111111111111111111", "positions_angstrom": [[5.802, 9.603, 14.856], [4.351, 6.326, 9.08], [2.448, 8.462, 8.232], [2.838, 4.144, 6.392], [7.627, 9.33, 5.534], [5.653, 1.527, 7.981], [5.164, 0.726, 9.286], [7.677, 0.293, 6.228], [6.146, 0.677, 6.662], [3.141, 5.43, 12.928], [8.234, 7.582, 12.434], [3.675, 6.462, 10.519], [4.408, 7.666, 12.775], [7.079, 5.138, 6.334], [8.335, 10.132, 11.91], [1.261, 4.443, 6.641], [2.093, 3.741, 10.489], [0.442, 7.311, 6.582], [4.054, 9.69, 11.172], [1.574, 8.473, 6.848], [0.241, 3.421, 5.84], [9.214, 2.897, 6.157], [10.066, 2.654, 13.114], [8.537, 1.519, 5.498], [8.112, 7.9, 6.164], [5.745, 7.101, 8.922], [7.882, 7.853, 7.785], [10.353, 6.924, 8.033], [9.83, 3.788, 10.387], [0.374, 10.342, 11.568], [10.486, 7.759, 9.461], [9.457, 10.286, 10.743], [8.913, 6.475, 11.462], [10.358, 6.804, 10.767], [7.291, 6.694, 8.774], [4.309, 4.074, 7.07], [4.643, 10.07, 13.743], [8.415, 9.028, 13.091], [3.362, 9.729, 8.58], [4.557, 2.524, 7.382], [8.149, 4.062, 5.772], [8.451, 0.153, 7.646], [8.473, 1.536, 8.514], [9.465, 8.996, 9.755], [3.809, 0.102, 9.861], [7.405, 5.312, 7.926], [1.456, 8.396, 9.504], [3.285, 7.091, 8.146], [7.002, 2.208, 8.584], [9.685, 7.836, 5.73], [3.796, 9.162, 12.666], [0.978, 2.229, 13.788], [7.924, 6.402, 10.198], [5.634, 5.475, 11.929], [1.388, 2.782, 15.218], [0.746, 9.853, 13.072], [2.92, 2.592, 11.286], [9.139, 1.121, 9.928], [2.245, 2.328, 12.742], [4.376, 4.826, 8.505], [4.161, 6.212, 12.015], [9.205, 5.274, 12.454], [4.5, 2.896, 11.461], [0.691, 3.968, 9.75], [0.984, 4.418, 8.261], [2.794, 1.28, 10.324], [2.203, 9.125, 13.049], [9.368, 2.627, 7.754], [0.861, 0.598, 14.104], [7.318, 6.586, 5.6], [1.026, 5.926, 6.004], [5.529, 4.662, 6.144], [1.091, 2.731, 20.378], [3.861, 6.336, 22.68], [6.348, 1.09, 24.439], [3.861, 9.836, 22.682], [6.197, 2.938, 20.331], [6.391, 6.337, 22.482], [1.144, 6.332, 22.503], [7.769, 4.324, 20.605], [6.347, 4.588, 24.436], [3.549, 1.083, 24.5], [5.504, 1.032, 20.865], [8.788, 8.084, 24.502], [1.103, 4.583, 24.459], [6.348, 8.093, 24.432], [9.118, 2.83, 22.688], [2.629, 8.846, 19.7], [7.123, 1.223, 17.387], [6.211, 9.684, 20.24], [6.009, 6.318, 18.887], [0.048, 4.504, 20.759], [5.316, 8.894, 18.512], [6.39, 9.844, 22.478], [2.4, 6.334, 24.083], [10.442, 8.241, 20.773], [0.522, 6.424, 19.935], [9.062, 4.12, 19.021], [10.235, 1.081, 22.983], [1.151, 9.946, 20.338], [7.641, 9.835, 24.067], [7.685, 8.279, 20.464], [1.145, 9.835, 22.502], [7.602, 2.636, 18.822], [5.215, 4.569, 20.837], [2.4, 2.832, 24.082], [0.042, 1.118, 20.956], [10.232, 4.581, 22.985], [6.405, 2.843, 16.271], [7.641, 6.334, 24.07], [2.4, 9.834, 24.083], [9.117, 9.832, 22.686], [8.085, 7.956, 17.271], [10.451, 10.123, 18.735], [6.392, 2.833, 22.48], [3.95, 7.487, 19.354], [6.278, 5.791, 15.934], [2.493, 6.062, 19.619], [7.64, 2.831, 24.069], [3.548, 8.084, 24.499], [4.979, 4.586, 22.963], [6.156, 7.436, 17.218], [7.054, 6.242, 20.525], [1.145, 2.828, 22.5], [3.863, 2.835, 22.684], [9.038, 8.645, 18.944], [2.496, 5.115, 17.726], [5.156, 7.987, 20.908], [4.978, 8.088, 22.961], [4.98, 1.086, 22.963], [5.304, 8.226, 15.514], [1.104, 8.085, 24.46], [8.787, 4.581, 24.5], [8.441, 4.731, 17.202], [10.234, 8.084, 22.985], [3.695, 4.076, 16.53], [2.836, 1.122, 17.219], [5.113, 2.112, 18.6], [1.104, 1.085, 24.46], [8.79, 1.08, 24.501], [2.576, 3.38, 19.018], [9.118, 6.333, 22.69], [3.547, 4.585, 24.498], [2.482, 1.109, 20.048], [4.117, 2.183, 15.442], [5.642, 3.795, 12.46], [7.272, 9.364, 14.163], [0.435, 5.078, 18.222], [7.577, 10.303, 18.86], [5.855, 0.291, 15.945], [7.258, 3.105, 12.275], [8.706, 3.735, 13.036], [0.377, 1.224, 16.925], [10.083, 6.386, 16.43], [5.133, 3.798, 14.102], [3.9, 6.709, 17.462], [3.932, 5.954, 15.029], [7.215, 4.321, 15.987], [10.383, 2.591, 18.786], [9.979, 8.989, 13.679], [0.197, 7.601, 18.236], [8.397, 4.26, 14.684], [3.413, 1.824, 18.693], [8.911, 6.277, 19.537], [1.731, 5.952, 16.036], [8.746, 1.101, 16.426]]}, "structure_after_r2SCAN": {"cell_angstrom": [10.5, 10.5, 30.0], "elements": "Si Si Si O O Si O Si O O O O O Si O Si O Si O O O Si O O Si O O O O O Si Si Si O Si Si O Si O O O O Si O Si O O O O O Si Si O O O Si Si O O O Si O O Si O O O O O O O O Hf O O O Hf O O O O O O O O O O O Hf Hf O O O O Hf O Hf Hf Hf Hf Hf O O O O Hf O Hf O Hf Hf O O O O Hf O O Hf O Hf Hf Hf O O Hf Hf O Hf Hf O O O O Hf O O O O O O O O O La Ge O O O O O Ge La La O O La Ge O O O O Ge O O O", "tags": "1000001001111010101000100000111111001100000110100011111111101111011010001222122122122221111112211121212112121222112111222112211122122121112212211111111111111111111111", "positions_angstrom": [[5.843, 9.322, 14.923], [4.351, 6.326, 9.08], [2.448, 8.462, 8.232], [2.838, 4.144, 6.392], [7.627, 9.33, 5.534], [5.653, 1.527, 7.981], [5.163, 0.718, 9.282], [7.677, 0.293, 6.228], [6.146, 0.677, 6.662], [3.162, 5.301, 12.941], [8.231, 7.484, 12.421], [3.702, 6.388, 10.533], [4.411, 7.562, 12.764], [7.079, 5.138, 6.334], [8.321, 10.052, 11.905], [1.261, 4.443, 6.641], [2.029, 3.644, 10.518], [0.442, 7.311, 6.582], [4.132, 9.659, 11.201], [1.574, 8.473, 6.848], [0.241, 3.421, 5.84], [9.214, 2.897, 6.157], [10.108, 2.562, 13.081], [8.537, 1.519, 5.498], [8.112, 7.9, 6.164], [5.745, 7.101, 8.922], [7.882, 7.853, 7.785], [10.353, 6.924, 8.033], [9.767, 3.796, 10.316], [0.369, 10.316, 11.544], [10.489, 7.733, 9.477], [9.44, 10.253, 10.744], [8.914, 6.378, 11.456], [10.357, 6.758, 10.77], [7.291, 6.694, 8.774], [4.309, 4.074, 7.07], [4.662, 9.866, 13.849], [8.428, 8.927, 13.074], [3.362, 9.729, 8.58], [4.557, 2.524, 7.382], [8.149, 4.062, 5.772], [8.451, 0.153, 7.646], [8.473, 1.536, 8.514], [9.467, 8.969, 9.744], [3.83, 0.068, 9.889], [7.405, 5.312, 7.926], [1.463, 8.366, 9.508], [3.285, 7.091, 8.146], [7.002, 2.208, 8.584], [9.685, 7.836, 5.73], [3.828, 9.062, 12.674], [0.979, 2.127, 13.847], [7.929, 6.365, 10.184], [5.643, 5.362, 11.987], [1.304, 2.622, 15.317], [0.76, 9.778, 13.026], [2.893, 2.526, 11.333], [9.124, 1.093, 9.927], [2.264, 2.261, 12.809], [4.376, 4.826, 8.505], [4.17, 6.103, 12.036], [9.178, 5.177, 12.458], [4.478, 2.842, 11.438], [0.662, 3.938, 9.744], [0.984, 4.418, 8.261], [2.784, 1.207, 10.371], [2.22, 9.056, 12.984], [9.368, 2.627, 7.754], [0.886, 0.486, 14.092], [7.318, 6.586, 5.6], [1.026, 5.926, 6.004], [5.529, 4.662, 6.144], [1.231, 2.321, 20.479], [4.031, 5.913, 22.79], [6.518, 0.667, 24.549], [4.031, 9.412, 22.792], [6.329, 2.54, 20.439], [6.561, 5.913, 22.592], [1.314, 5.909, 22.613], [7.885, 3.934, 20.704], [6.518, 4.164, 24.547], [3.719, 0.659, 24.61], [5.657, 0.619, 20.964], [8.958, 7.661, 24.613], [1.273, 4.16, 24.57], [6.518, 7.67, 24.542], [9.288, 2.406, 22.798], [2.804, 8.451, 19.841], [7.21, 0.855, 17.491], [6.355, 9.278, 20.339], [6.162, 5.945, 18.964], [0.185, 4.086, 20.859], [5.434, 8.504, 18.616], [6.56, 9.42, 22.588], [2.57, 5.91, 24.193], [10.591, 7.832, 20.864], [0.638, 6.009, 20.038], [9.18, 3.72, 19.125], [10.406, 0.658, 23.093], [1.292, 9.529, 20.434], [7.811, 9.411, 24.177], [7.841, 7.887, 20.545], [1.315, 9.411, 22.612], [7.714, 2.253, 18.907], [5.332, 4.152, 20.934], [2.57, 2.409, 24.192], [0.211, 0.702, 21.063], [10.403, 4.158, 23.095], [6.531, 2.488, 16.301], [7.811, 5.911, 24.18], [2.57, 9.41, 24.193], [9.288, 9.409, 22.796], [8.2, 7.56, 17.35], [10.6, 9.72, 18.818], [6.563, 2.409, 22.59], [4.087, 7.068, 19.468], [6.37, 5.442, 16.042], [2.603, 5.677, 19.697], [7.811, 2.407, 24.179], [3.718, 7.66, 24.609], [5.149, 4.163, 23.074], [6.254, 7.092, 17.302], [7.185, 5.866, 20.62], [1.315, 2.404, 22.611], [4.034, 2.412, 22.794], [9.173, 8.255, 19.016], [2.6, 4.754, 17.798], [5.33, 7.546, 21.006], [5.148, 7.664, 23.071], [5.151, 0.662, 23.073], [5.422, 7.902, 15.547], [1.274, 7.662, 24.57], [8.957, 4.157, 24.611], [8.573, 4.3, 17.276], [10.404, 7.66, 23.095], [3.795, 3.747, 16.574], [2.945, 0.818, 17.23], [5.234, 1.707, 18.685], [1.275, 0.662, 24.57], [8.961, 0.657, 24.612], [2.699, 3.0, 19.087], [9.288, 5.91, 22.801], [3.717, 4.162, 24.608], [2.604, 0.704, 20.079], [4.256, 1.87, 15.495], [5.646, 3.668, 12.474], [7.297, 9.208, 14.176], [0.556, 4.667, 18.302], [7.689, 9.92, 18.942], [5.898, -0.041, 16.064], [7.271, 2.998, 12.273], [8.724, 3.62, 13.038], [0.465, 0.892, 17.006], [10.17, 5.974, 16.51], [5.148, 3.561, 14.113], [4.034, 6.34, 17.559], [4.01, 5.653, 15.092], [7.32, 3.988, 16.068], [10.5, 2.186, 18.906], [10.003, 8.896, 13.607], [0.31, 7.189, 18.327], [8.45, 4.069, 14.712], [3.527, 1.448, 18.741], [9.043, 5.862, 19.63], [1.864, 5.645, 16.125], [8.828, 0.715, 16.524]]}, "run_times": ["melt and quench of 2 cells with the learned potential PET-MAD, 64 runs (166 atoms): 2,904 to 7,029 s each on 4 vCPUs (AMD EPYC, Intel Xeon).", "r²SCAN relaxation, 128 runs (166 atoms): 100 to 1,535 s each on 16 vCPUs (AMD EPYC, Intel Xeon).", "HSE06 single point, 4 runs (166 atoms): 404 to 807 s each on 16 vCPUs (AMD EPYC, Intel Xeon)."]}